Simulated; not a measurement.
{"material": "amorphous Sm₀.₉Nb₀.₁O₁.₁₆N₀.₂₉ on GaN", "family": "amorphous insulators on GaN and silicon carbide", "design": {"channel": "GaN", "host": "Sm", "guest": "Nb", "share": 0.1, "nitrogen": 0.2}, "what": "one cell of amorphous Sm₀.₉Nb₀.₁O₁.₁₆N₀.₂₉", "formula": "Nb4Sm36N12O46", "method": "Quenched from the melt with the learned potential PET-MAD, which also gave the vibrations, and relaxed with its cell in r²SCAN (our DFT code). The gap with vibrations is from one snapshot, so its difference from the gap at rest is noisy. A gap is at Γ. It passes over one filled level for every 20 anions, and up to as many empty ones that are spread over fewer than ten atoms. The optical permittivity is from r²SCAN in VASP.", "check_against_measurements": {"summary": "Barriers for holes were compared with 18 photoemission values from three groups, mostly of simple oxides on GaN. A change of insulator within one group's values was 0.63 eV off, against 1.03 eV for predicting no change, but among the metal oxides alone it was hardly better than predicting no change. Barriers for electrons failed the same check (1.6 eV off, no better than no change), and oxynitrides, the interface's own dipole and the other properties are unchecked.", "properties": {"barrier for holes": {"bar": "missed, with an error in a change of 0.63 eV, where 0.5 was allowed and predicting no change gives 1.03", "least_change_taken_as_resolved": "0.65 eV"}}, "failed": {"barrier for electrons": "an error in a change of 1.63 eV, against a bar of 0.50 and 1.60 for predicting no change"}}, "known_limit": "Against 12 measured cases on GaN and SiC, ten of this method's conduction edges were within about 0.8 eV, as often high as low. MgO's was about 3 eV too low, and that of an oxide of Al and Ti 1.5 eV too high. So a change in the barrier for electrons between insulators was no better than predicting none. Where our DFT code holds a lanthanide's 4f shell in the core, it uses pslibrary's PAW files with an added f projector. That projector was set by agreement with VASP, so a repeat in VASP isn't wholly independent.", "caveats": ["The learned potential treated Sm as Y. DFT has Sm with its 4f shell in the core, so the edges leave out any 4f levels.", "By our own rule, a cell is partly crystallised if its cations' strongest Bragg peak is over half a perfect crystal's. Glassy ones have 0.15 to 0.4 of it, and some lie between.", "The hybrid's gaps of these glasses can miss those of real films by about 2 eV either way. Silica's is 9.9 eV against a measured 8.9 (Afanas'ev and Stesmans, 2000), and MgO's barriers on GaN are 2.3 eV for holes and 0.1 for electrons, against a measured 1.2 and 2.8 (Supardan and colleagues, 2019)."], "quench_ps": 13.8, "partly_crystallised": false, "density_g_cm3": 6.87, "optical_permittivity_zz": 4.526, "gap_ev": {"r2scan": 2.716, "hse06": 3.481, "dielectric_dependent_pbe0": 3.99, "dielectric_dependent_pbe0_with_vibrations": 3.69}, "cations": {"Nb": {"anions_around": 4.75, "median_bond_angstrom": 1.971}, "Sm": {"anions_around": 6.0, "median_bond_angstrom": 2.366}}, "largest_force_left_ev_angstrom": 0.063, "structure_from_learned_potential": {"lattice_angstrom": [[11.477, 0.0, 0.0], [0.0, 11.477, 0.0], [0.0, 0.0, 11.477]], "sites_fractional": [["Nb", 0.3251, 0.1141, 0.0956], ["O", 0.932, 0.997, 0.7092], ["N", 0.34, 0.5702, 0.2079], ["Sm", 0.3536, 0.273, 0.876], ["Sm", 0.397, 0.2931, 0.6121], ["Sm", 0.608, 0.8573, 0.7132], ["Sm", 0.3234, 0.7437, 0.4756], ["Sm", 0.9425, 0.6017, 0.9924], ["O", 0.0665, 0.5121, 0.3612], ["N", 0.3584, 0.9558, 0.0923], ["O", 0.9643, 0.2324, 0.1026], ["Sm", 0.5321, 0.9908, 0.4458], ["N", 0.1994, 0.9043, 0.7958], ["Sm", 0.0769, 0.3326, 0.9783], ["N", 0.2613, 0.68, 0.9279], ["Sm", 0.2476, 0.1688, 0.3877], ["Sm", 0.308, 0.004, 0.641], ["O", 0.703, 0.9814, 0.8554], ["Sm", 0.9744, 0.3396, 0.2658], ["Sm", 0.6459, 0.6704, 0.9438], ["O", 0.2368, 0.3963, 0.6765], ["O", 0.4658, 0.915, 0.8162], ["Sm", 0.5674, 0.2018, 0.1792], ["O", 0.5831, 0.3702, 0.2775], ["Sm", 0.5746, 0.5191, 0.6438], ["Sm", 0.87, 0.8825, 0.8809], ["O", 0.1396, 0.0498, 0.2801], ["O", 0.769, 0.2389, 0.8394], ["Sm", 0.7105, 0.2969, 0.4244], ["Sm", 0.6189, 0.7115, 0.3975], ["Nb", 0.8053, 0.0366, 0.3164], ["O", 0.0368, 0.4816, 0.1117], ["Sm", 0.8031, 0.1523, 0.012], ["O", 0.9534, 0.0422, 0.9416], ["Sm", 0.3644, 0.7558, 0.7702], ["Sm", 0.1375, 0.4266, 0.5181], ["O", 0.0961, 0.8584, 0.0678], ["Sm", 0.7667, 0.0942, 0.7084], ["O", 0.6532, 0.9953, 0.5907], ["N", 0.2319, 0.6706, 0.6436], ["Sm", 0.5354, 0.9692, 0.9863], ["O", 0.2204, 0.7663, 0.3017], ["O", 0.9958, 0.4874, 0.8519], ["O", 0.5561, 0.3682, 0.5197], ["O", 0.4692, 0.8302, 0.3494], ["Sm", 0.6987, 0.4729, 0.1644], ["Sm", 0.1753, 0.5366, 0.7862], ["O", 0.1895, 0.8881, 0.5055], ["O", 0.7149, 0.6515, 0.2491], ["N", 0.457, 0.1689, 0.0106], ["O", 0.7372, 0.483, 0.7473], ["O", 0.828, 0.2347, 0.5864], ["Sm", 0.4303, 0.4556, 0.3516], ["O", 0.9531, 0.7225, 0.5481], ["Sm", 0.8566, 0.633, 0.6874], ["Sm", 0.3869, 0.789, 0.1838], ["N", 0.8629, 0.1873, 0.3346], ["N", 0.0133, 0.7368, 0.8404], ["O", 0.819, 0.4338, 0.3248], ["O", 0.3721, 0.1896, 0.2435], ["N", 0.8874, 0.9588, 0.1907], ["O", 0.534, 0.6687, 0.7722], ["O", 0.0812, 0.2727, 0.4143], ["O", 0.44, 0.8551, 0.5882], ["O", 0.6957, 0.3014, 0.0724], ["Sm", 0.8983, 0.5949, 0.4155], ["O", 0.3939, 0.1087, 0.5004], ["Sm", 0.3712, 0.5396, 0.0229], ["Nb", 0.1475, 0.8047, 0.9211], ["O", 0.7234, 0.6294, 0.537], ["Sm", 0.9777, 0.1373, 0.5075], ["N", 0.9546, 0.7242, 0.2623], ["Sm", 0.0912, 0.0888, 0.7969], ["O", 0.5332, 0.7791, 0.0492], ["O", 0.7544, 0.7527, 0.7931], ["O", 0.5559, 0.5111, 0.0194], ["Sm", 0.1447, 0.6081, 0.2237], ["O", 0.9589, 0.4792, 0.5905], ["O", 0.0265, 0.2592, 0.81], ["Sm", 0.6447, 0.3803, 0.8923], ["O", 0.9139, 0.9772, 0.4316], ["O", 0.4728, 0.6027, 0.4681], ["O", 0.305, 0.3517, 0.4439], ["N", 0.4901, 0.3773, 0.773], ["Sm", 0.055, 0.05, 0.104], ["O", 0.7176, 0.8702, 0.3305], ["N", 0.1931, 0.1629, 0.9968], ["Nb", 0.8226, 0.7971, 0.203], ["O", 0.1411, 0.1056, 0.5974], ["O", 0.246, 0.4223, 0.9395], ["Sm", 0.0735, 0.8828, 0.3452], ["O", 0.8154, 0.7628, 0.0359], ["O", 0.6391, 0.1201, 0.3524], ["Sm", 0.0856, 0.8112, 0.6459], ["O", 0.6697, 0.0566, 0.109], ["O", 0.3286, 0.1588, 0.738], ["Sm", 0.8915, 0.3599, 0.7294], ["O", 0.7768, 0.5275, 0.9935]]}, "structure_after_r2scan": {"lattice_angstrom": [[11.677, 0.047, -0.376], [0.047, 11.952, 0.237], [-0.376, 0.237, 11.601]], "sites_fractional": [["Nb", 0.3222, 0.1161, 0.0871], ["O", 0.9692, 0.0159, 0.6702], ["N", 0.3313, 0.5573, 0.2169], ["Sm", 0.3499, 0.2952, 0.8651], ["Sm", 0.4116, 0.2797, 0.6093], ["Sm", 0.6136, 0.8645, 0.7266], ["Sm", 0.3282, 0.7498, 0.4842], ["Sm", 0.9409, 0.5994, 0.9965], ["O", 0.064, 0.4832, 0.3726], ["N", 0.3506, 0.9628, 0.0808], ["O", 0.9597, 0.2354, 0.0839], ["Sm", 0.541, 0.9845, 0.4503], ["N", 0.1976, 0.9097, 0.8006], ["Sm", 0.0738, 0.3424, 0.9677], ["N", 0.2667, 0.7077, 0.97], ["Sm", 0.2499, 0.1458, 0.384], ["Sm", 0.3285, 0.9977, 0.6562], ["O", 0.7054, 0.9846, 0.8719], ["Sm", 0.9618, 0.3348, 0.2523], ["Sm", 0.6398, 0.6734, 0.9588], ["O", 0.2534, 0.3948, 0.6718], ["O", 0.4596, 0.9256, 0.81], ["Sm", 0.5624, 0.204, 0.182], ["O", 0.5743, 0.3672, 0.2787], ["Sm", 0.5671, 0.5259, 0.6444], ["Sm", 0.8746, 0.8791, 0.9328], ["O", 0.1543, 0.036, 0.2544], ["O", 0.7685, 0.2454, 0.8358], ["Sm", 0.7077, 0.2846, 0.4267], ["Sm", 0.6183, 0.7104, 0.3952], ["Nb", 0.7928, 0.031, 0.286], ["O", 0.0403, 0.4772, 0.1137], ["Sm", 0.7937, 0.1536, 0.0117], ["O", 0.9375, 0.0601, 0.9068], ["Sm", 0.3644, 0.7548, 0.7999], ["Sm", 0.1305, 0.3577, 0.5235], ["O", 0.066, 0.8767, 0.0434], ["Sm", 0.8004, 0.088, 0.7255], ["O", 0.6726, 0.995, 0.6037], ["N", 0.2379, 0.6929, 0.6588], ["Sm", 0.5293, 0.9773, 0.988], ["O", 0.2204, 0.7586, 0.3053], ["O", 0.9763, 0.4985, 0.8457], ["O", 0.5614, 0.3692, 0.5219], ["O", 0.4658, 0.8322, 0.3472], ["Sm", 0.6906, 0.4736, 0.1738], ["Sm", 0.1518, 0.5339, 0.7426], ["O", 0.189, 0.9099, 0.5017], ["O", 0.7166, 0.649, 0.2542], ["N", 0.4505, 0.171, 0.0099], ["O", 0.737, 0.488, 0.7481], ["O", 0.8388, 0.2286, 0.5797], ["Sm", 0.4271, 0.4484, 0.3617], ["O", 0.9571, 0.71, 0.5693], ["Sm", 0.8554, 0.6426, 0.7113], ["Sm", 0.372, 0.7934, 0.1723], ["N", 0.8487, 0.1741, 0.3075], ["N", 0.0111, 0.7457, 0.8441], ["O", 0.8155, 0.4227, 0.3392], ["O", 0.3706, 0.1763, 0.238], ["N", 0.8786, 0.9455, 0.1687], ["O", 0.5375, 0.6737, 0.7807], ["O", 0.0779, 0.241, 0.3749], ["O", 0.4546, 0.8599, 0.5879], ["O", 0.6944, 0.3023, 0.078], ["Sm", 0.9077, 0.5815, 0.4356], ["O", 0.4088, 0.1018, 0.5123], ["Sm", 0.3568, 0.5403, 0.0325], ["Nb", 0.1435, 0.8135, 0.9219], ["O", 0.7256, 0.6291, 0.5442], ["Sm", 0.9732, 0.1176, 0.4928], ["N", 0.9567, 0.7176, 0.2792], ["Sm", 0.114, 0.1087, 0.7817], ["O", 0.5272, 0.7897, 0.049], ["O", 0.761, 0.7593, 0.8181], ["O", 0.5466, 0.5159, 0.0248], ["Sm", 0.1422, 0.5924, 0.244], ["O", 0.9915, 0.4759, 0.6026], ["O", 0.0394, 0.2787, 0.7891], ["Sm", 0.6515, 0.3895, 0.8955], ["O", 0.9133, 0.968, 0.4041], ["O", 0.4685, 0.6034, 0.4705], ["O", 0.3037, 0.3308, 0.4414], ["N", 0.4953, 0.378, 0.7703], ["Sm", 0.0522, 0.0629, 0.087], ["O", 0.7202, 0.8645, 0.3248], ["N", 0.1882, 0.1729, 0.9897], ["Nb", 0.8232, 0.7887, 0.215], ["O", 0.1539, 0.1521, 0.579], ["O", 0.2337, 0.4401, 0.9195], ["Sm", 0.075, 0.8817, 0.3277], ["O", 0.8116, 0.7442, 0.0556], ["O", 0.6399, 0.1127, 0.3541], ["Sm", 0.0779, 0.833, 0.644], ["O", 0.6724, 0.0575, 0.1303], ["O", 0.327, 0.1571, 0.7475], ["Sm", 0.8815, 0.3637, 0.7167], ["O", 0.7729, 0.5252, 0.0032]]}, "run_times": ["r²SCAN and HSE06 on the channel's crystal in our DFT code (4 atoms): 11 s on 16 vCPUs (Intel Xeon).", "melt, quench and vibrations of the glass with PET-MAD, 6 runs (98 atoms): 893 to 1,673 s each on 4 vCPUs (Intel Xeon).", "r²SCAN relaxation of the glass in our DFT code, 6 runs (98 atoms): 257 to 866 s each on 16 vCPUs (AMD EPYC, Intel Xeon).", "levels of the glass in our DFT code, once with HSE06 and twice with dielectric-dependent PBE0, 6 runs (98 atoms): 407 to 1,509 s each on 16 vCPUs (Intel Xeon).", "melt and quench of the insulator on the channel with PET-MAD, 10 runs (279 atoms): 781 to 1,547 s each on 16 vCPUs (AMD EPYC, Intel Xeon).", "r²SCAN relaxation of the stack in our DFT code, 10 runs (369 atoms): 558 to 919 s each on 16 vCPUs (AMD EPYC, Intel Xeon)."]}